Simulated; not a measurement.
{"material": "Nb₃Ga₂ on In₂AsP(001)", "family": "metallic compounds on III–V and II–VI semiconductors", "design": {"semiconductor": "In2AsP", "face": "(001)", "contact": "Nb3Ga2"}, "name": "Nb₃Ga₂ on In₂AsP(001)", "semiconductor": "In2AsP", "semiconductor_face": "(001)", "contact": "Nb3Ga2", "contact_structure": "relaxed from COD 1523839", "contact_space_group": "P4/mbm", "spin": "none, so any magnetic order is left out", "terminating_element": null, "segregated_element": null, "method": "Periodic cells of alternating semiconductor and contact, each with two interfaces and its own orientation of the contact, which takes the strain. The learned potential PET-MAD chose each cell's endings and arrangement. Our DFT code then relaxed all but the semiconductor's middle in r²SCAN (PAW, 480 eV). A barrier joins r²SCAN's Fermi level to the bulk's HSE06 band edges through the electrostatic potential in that middle, with spin–orbit coupling in the valence edge. It and the interface energy are means of the cell's two interfaces. The interface energy is against the bulk semiconductor and the strained contact, whose strain energy is the learned potential's, at the chemical potentials given, which are in the middle of any range that is left free, and against the pure element for any added atoms. That with no reservoir has each cell at the potentials that favour it least, of those that the two crystals allow with the difference between the two mixed elements held as given. A relaxation has settled once its forces are under 0.12 eV/Å and the next step promises under 0.03 eV, or once they are under 0.35 eV/Å and two steps have gained under 0.03 eV.", "check_against_measurements": {"summary": "This method failed its comparison with measurements on such contacts. Against 47 published barriers of cleanly laid contacts on III–V crystals, nearly all pure metals and two on an antimony-covered face, it was 0.30 eV off (root mean square), and 0.19 eV too low on average. The difference between two contacts on one crystal was 0.22 eV off, which is worse than the 0.17 eV of predicting none, though the difference between two semiconductors under one metal did beat that. These compounds, the ordered alloys and interface energies are unchecked. So these values are this method's, and aren't known to be a real contact's.", "properties": {}}, "notes": ["with one cell, the barrier is that of the arrangement found, and another search could give a different one", "arsenic's chemical potential is against its layers as r²SCAN relaxed them, which lie much further apart than in grey arsenic", "every interface is clean and at 0 K; the search lets the outer 3 to 4 Å of each crystal mix, which for a reactive metal can take up most or all of the contact, as that may be only 11 Å thick", "the search is short and can miss the lowest arrangement, and the barriers have no image lowering or band bending", "the k-mesh is shifted to leave out the zone's centre, so states at a band's very edge aren't sampled; a negative barrier means that the Fermi level lies in the band, and its size is rough", "VASP supplied the band edges' small steps from the k-mesh to the true extrema, and the spin–orbit shift", "the two mixed elements' chemical potentials differ as the energies of formation of InAs and InP do, or as nearly as the contact allows", "In₂AsP is an ordered crystal, which stands for the alloy with equal parts"], "caution": "Some of these results are doubtful; see the notes after them.", "electron_barrier_eV": -0.15, "hole_barrier_eV": 0.9, "hse06_band_gap_eV": 0.75, "interface_energy_J_per_m2": 0.32, "interface_energy_with_no_reservoir_J_per_m2": 0.77, "values_are": "means over the cells", "cells_without_a_result": 0, "barrier_standard_error_eV": 0.16, "barrier_standard_error_is": "from the difference between a cell's two interfaces", "chemical_potentials_against_the_elements_eV": {"In": -0.37, "As": -0.39, "P": -0.37, "Nb": -0.37, "Ga": -0.56}, "cells": [{"contact_face": "(001)", "contact_strains_percent": [-2.7, -2.7], "area_angstrom2": 90.2, "formula": "As25Ga33In45Nb56P27", "electron_barrier_eV": -0.15, "hole_barrier_eV": 0.9, "interface_energy_J_per_m2": 0.32, "rough_electron_barriers_at_the_semiconductors_upper_and_lower_faces_from_the_field_in_its_middle_eV": [-0.32, 0.01], "k_mesh": [4, 4, 1], "largest_force_eV_per_angstrom": 0.101, "relaxation_settled": true, "thickest_mixed_layer_angstrom": 0.2, "contact_atoms": 89, "contact_atoms_over_3.6_angstrom_from_the_semiconductors": 59, "structure_from_the_learned_potential": {"lattice_angstrom": [[-8.495, 4.248, 0.0], [-4.247, -8.496, 0.0], [-2.376, 2.495, 44.753]], "species": ["Nb", "Nb", "Nb", "Nb", "Ga", "Ga", "Ga", "Ga", "Ga", "Ga", "Ga", "Ga", "Nb", "Nb", "Nb", "Nb", "Nb", "Nb", "Nb", "Nb", "P", "P", "P", "Ga", "P", "P", "P", "In", "In", "In", "In", "In", "As", "As", "As", "As", "As", "In", "In", "In", "In", "In", "P", "P", "P", "P", "P", "In", "In", "In", "In", "In", "As", "As", "As", "As", "As", "In", "In", "In", "In", "In", "P", "P", "P", "P", "P", "In", "In", "In", "In", "In", "As", "As", "As", "As", "As", "In", "In", "In", "In", "In", "P", "P", "P", "P", "P", "In", "In", "In", "In", "In", "As", "As", "As", "As", "As", "In", "In", "In", "In", "In", "P", "P", "P", "P", "P", "In", "In", "In", "In", "In", "As", "As", "As", "As", "As", "P", "Nb", "Nb", "Nb", "Nb", "Nb", "Nb", "Nb", "Nb", "Nb", "Ga", "Ga", "Ga", "Ga", "Ga", "Ga", "Ga", "Ga", "Nb", "Nb", "Nb", "Nb", "Nb", "Nb", "Nb", "Nb", "Nb", "Nb", "Nb", "Nb", "Nb", "Nb", "Nb", "Ga", "Ga", "Ga", "Ga", "Ga", "Ga", "Ga", "Ga", "Nb", "Nb", "Nb", "Nb", "Nb", "Nb", "Nb", "Nb", "Nb", "Nb", "Nb", "Nb", "Ga", "Ga", "Ga", "Ga", "Ga", "Ga", "Ga", "Ga", "Nb", "Nb", "Nb", "Nb", "Nb", "Nb", "Nb", "Nb"], "cartesian_positions_angstrom": [[-6.126, 1.753, -17.07], [-8.238, -2.507, -17.048], [-3.991, -4.607, -17.019], [-1.871, -0.362, -17.006], [-3.994, -7.275, -16.987], [-9.83, -0.39, -17.007], [-7.716, -6.751, -16.985], [-3.983, -1.938, -16.965], [-6.142, -0.895, -16.962], [-8.776, 1.773, -16.925], [-6.647, -4.61, -16.922], [-10.353, -4.106, -16.93], [-2.331, -2.917, -15.182], [-10.666, -2.076, -15.176], [-7.881, -0.085, -15.179], [-5.742, -2.863, -15.15], [-5.667, -6.44, -15.135], [-4.425, 0.158, -15.118], [-7.929, 3.495, -15.08], [-8.664, -5.013, -15.09], [-6.263, 1.755, -14.445], [-8.2, -2.5, -14.402], [-4.006, -4.658, -14.365], [-1.933, -0.47, -14.222], [-3.778, -7.194, -13.539], [-4.048, -1.82, -13.47], [-7.496, -6.623, -13.45], [-8.742, 0.438, -12.503], [-8.602, -4.387, -12.236], [-8.416, 3.616, -11.936], [-4.302, -3.984, -11.85], [-4.271, 0.154, -11.74], [-6.615, 0.056, -10.62], [-6.53, -4.188, -10.548], [-10.548, 0.027, -10.543], [-10.552, -4.318, -10.454], [-2.029, -0.024, -10.419], [-6.36, 2.058, -8.917], [-10.618, -2.127, -8.971], [-6.36, -6.32, -8.95], [-6.394, -2.041, -8.98], [-2.128, -2.153, -8.901], [-8.495, -6.372, -7.501], [-8.495, -2.124, -7.501], [-4.247, -6.372, -7.501], [-4.247, -2.124, -7.501], [-8.495, 2.124, -7.501], [-8.495, -4.248, -6.048], [-8.495, 0.0, -6.048], [-4.247, -4.248, -6.048], [-4.247, 0.0, -6.048], [0.0, 0.0, -6.048], [-10.618, -4.248, -4.501], [-10.618, 0.0, -4.501], [-6.371, -4.248, -4.501], [-6.371, 0.0, -4.501], [-2.124, 0.0, -4.501], [-6.371, 2.124, -2.952], [-10.618, -2.124, -2.952], [-6.371, -6.372, -2.952], [-6.371, -2.124, -2.952], [-2.124, -2.124, -2.952], [-8.495, -6.372, -1.5], [-8.495, -2.124, -1.5], [-4.247, -6.372, -1.5], [-4.247, -2.124, -1.5], [-8.495, 2.124, -1.5], [-8.495, -4.248, -0.047], [-8.495, 0.0, -0.047], [-4.247, -4.248, -0.047], [-4.247, 0.0, -0.047], [0.0, 0.0, -0.047], [-10.618, -4.248, 1.5], [-10.618, 0.0, 1.5], [-6.371, -4.248, 1.5], [-6.371, 0.0, 1.5], [-2.124, 0.0, 1.5], [-6.371, 2.124, 3.048], [-10.618, -2.124, 3.048], [-6.371, -6.372, 3.048], [-6.371, -2.124, 3.048], [-2.124, -2.124, 3.048], [-8.495, -6.372, 4.501], [-8.495, -2.124, 4.501], [-4.247, -6.372, 4.501], [-4.247, -2.124, 4.501], [-8.495, 2.124, 4.501], [-8.495, -4.248, 5.954], [-8.495, 0.0, 5.954], [-4.247, -4.248, 5.954], [-4.247, 0.0, 5.954], [0.0, 0.0, 5.954], [-10.618, -4.248, 7.501], [-10.618, 0.0, 7.501], [-6.371, -4.248, 7.501], [-6.371, 0.0, 7.501], [-2.124, 0.0, 7.501], [-6.465, 2.12, 9.036], [-10.625, -2.124, 9.048], [-6.286, -6.367, 9.036], [-6.377, -2.124, 8.999], [-2.127, -2.122, 9.046], [-4.252, 2.112, 10.349], [-4.283, -2.196, 10.479], [-8.467, -2.075, 10.482], [-8.554, 2.068, 10.592], [-4.196, -6.336, 10.595], [-4.328, -0.003, 11.747], [-8.427, -4.273, 11.746], [-8.498, 4.235, 12.025], [-4.226, -4.194, 12.111], [-8.521, -0.075, 12.113], [-6.302, 0.852, 13.372], [-6.446, -5.101, 13.375], [-10.408, -4.115, 13.446], [-2.342, -0.137, 13.447], [-10.62, -0.007, 14.222], [-6.371, -2.13, 14.501], [-8.056, -0.405, 15.099], [-4.688, -3.853, 15.102], [-4.674, -0.35, 15.146], [-8.075, -3.903, 15.154], [-6.068, -6.794, 15.232], [-6.679, 2.544, 15.234], [-1.709, -1.827, 15.26], [-11.042, -2.43, 15.263], [-8.496, -6.375, 16.944], [-3.741, -2.169, 16.952], [-9.007, -2.082, 16.952], [-8.483, 1.575, 16.984], [-4.266, -5.832, 16.988], [-6.332, 0.518, 16.999], [-6.414, -4.771, 17.001], [-2.667, -0.008, 17.003], [-10.08, -4.246, 17.006], [-8.497, 4.244, 17.017], [-10.622, -0.002, 17.034], [-6.374, -2.127, 17.088], [-4.663, -0.332, 18.806], [-11.032, -2.433, 18.784], [-8.083, -3.919, 18.805], [-1.715, -1.82, 18.784], [-6.691, 2.542, 18.794], [-4.578, -3.826, 18.8], [-6.06, -6.793, 18.795], [-8.17, -0.425, 18.801], [-12.743, -4.249, 20.585], [-6.372, -2.125, 20.599], [-8.496, -6.373, 20.588], [-10.62, -0.002, 20.591], [-6.359, 0.526, 20.594], [-4.237, -5.85, 20.586], [-10.099, -4.258, 20.592], [-3.724, -2.141, 20.598], [-6.388, -4.774, 20.594], [-8.509, 1.601, 20.586], [-2.646, 0.006, 20.593], [-9.022, -2.111, 20.6], [-4.668, -0.321, 22.389], [-11.041, -2.444, 22.389], [-8.079, -3.93, 22.391], [-1.705, -1.808, 22.39], [-6.696, 2.544, 22.391], [-4.574, -3.832, 22.392], [-6.051, -6.791, 22.386], [-8.173, -0.415, 22.391], [-12.742, -4.25, 24.17], [-6.37, -2.126, 24.181], [-8.499, -6.371, 24.18], [-10.621, 0.001, 24.179], [-6.36, 0.522, 24.186], [-4.238, -5.852, 24.186], [-10.094, -4.254, 24.185], [-3.726, -2.133, 24.187], [-6.389, -4.777, 24.186], [-8.508, 1.596, 24.191], [-2.651, 0.014, 24.18], [-9.018, -2.108, 24.184], [-4.665, -0.304, 25.99], [-11.033, -2.431, 25.99], [-8.074, -3.918, 25.992], [-1.703, -1.787, 25.98], [-6.687, 2.546, 25.976], [-4.572, -3.838, 25.973], [-6.052, -6.804, 25.993], [-8.173, -0.426, 25.999]]}, "structure_relaxed_in_r2scan": {"lattice_angstrom": [[-8.495, 4.248, 0.0], [-4.247, -8.496, 0.0], [-2.351, 2.489, 44.751]], "species": ["Nb", "Nb", "Nb", "Nb", "Ga", "Ga", "Ga", "Ga", "Ga", "Ga", "Ga", "Ga", "Nb", "Nb", "Nb", "Nb", "Nb", "Nb", "Nb", "Nb", "P", "P", "P", "Ga", "P", "P", "P", "In", "In", "In", "In", "In", "As", "As", "As", "As", "As", "In", "In", "In", "In", "In", "P", "P", "P", "P", "P", "In", "In", "In", "In", "In", "As", "As", "As", "As", "As", "In", "In", "In", "In", "In", "P", "P", "P", "P", "P", "In", "In", "In", "In", "In", "As", "As", "As", "As", "As", "In", "In", "In", "In", "In", "P", "P", "P", "P", "P", "In", "In", "In", "In", "In", "As", "As", "As", "As", "As", "In", "In", "In", "In", "In", "P", "P", "P", "P", "P", "In", "In", "In", "In", "In", "As", "As", "As", "As", "As", "P", "Nb", "Nb", "Nb", "Nb", "Nb", "Nb", "Nb", "Nb", "Nb", "Ga", "Ga", "Ga", "Ga", "Ga", "Ga", "Ga", "Ga", "Nb", "Nb", "Nb", "Nb", "Nb", "Nb", "Nb", "Nb", "Nb", "Nb", "Nb", "Nb", "Nb", "Nb", "Nb", "Ga", "Ga", "Ga", "Ga", "Ga", "Ga", "Ga", "Ga", "Nb", "Nb", "Nb", "Nb", "Nb", "Nb", "Nb", "Nb", "Nb", "Nb", "Nb", "Nb", "Ga", "Ga", "Ga", "Ga", "Ga", "Ga", "Ga", "Ga", "Nb", "Nb", "Nb", "Nb", "Nb", "Nb", "Nb", "Nb"], "cartesian_positions_angstrom": [[-6.154, 1.759, -17.086], [-8.265, -2.512, -17.064], [-4.008, -4.603, -17.043], [-1.899, -0.356, -17.073], [-4.02, -7.278, -17.02], [-9.855, -0.382, -17.041], [-7.739, -6.756, -16.991], [-4.01, -1.927, -16.972], [-6.173, -0.887, -16.94], [-8.815, 1.792, -16.925], [-6.659, -4.618, -16.922], [-10.374, -4.107, -16.934], [-2.373, -2.93, -15.194], [-10.68, -2.047, -15.194], [-7.952, -0.085, -15.159], [-5.783, -2.87, -15.148], [-5.673, -6.474, -15.13], [-4.442, 0.17, -15.116], [-7.958, 3.514, -15.092], [-8.682, -5.008, -15.11], [-6.302, 1.746, -14.465], [-8.241, -2.501, -14.386], [-4.036, -4.676, -14.373], [-1.954, -0.489, -14.287], [-3.74, -7.224, -13.517], [-4.13, -1.844, -13.484], [-7.512, -6.564, -13.45], [-8.642, 0.492, -12.452], [-8.587, -4.373, -12.219], [-8.384, 3.472, -11.959], [-4.257, -3.999, -11.857], [-4.264, 0.158, -11.788], [-6.564, 0.049, -10.586], [-6.496, -4.2, -10.542], [-10.518, 0.017, -10.537], [-10.551, -4.299, -10.46], [-2.01, -0.021, -10.466], [-6.353, 2.073, -8.93], [-10.616, -2.12, -8.981], [-6.36, -6.351, -8.971], [-6.381, -2.054, -8.979], [-2.13, -2.138, -8.934], [-8.495, -6.372, -7.501], [-8.495, -2.124, -7.501], [-4.247, -6.372, -7.501], [-4.247, -2.124, -7.501], [-8.495, 2.124, -7.501], [-8.495, -4.248, -6.048], [-8.495, 0.0, -6.048], [-4.247, -4.248, -6.048], [-4.247, 0.0, -6.048], [0.0, 0.0, -6.048], [-10.618, -4.248, -4.501], [-10.618, 0.0, -4.501], [-6.371, -4.248, -4.501], [-6.371, 0.0, -4.501], [-2.124, 0.0, -4.501], [-6.371, 2.124, -2.952], [-10.618, -2.124, -2.952], [-6.371, -6.372, -2.952], [-6.371, -2.124, -2.952], [-2.124, -2.124, -2.952], [-8.495, -6.372, -1.5], [-8.495, -2.124, -1.5], [-4.247, -6.372, -1.5], [-4.247, -2.124, -1.5], [-8.495, 2.124, -1.5], [-8.495, -4.248, -0.047], [-8.495, 0.0, -0.047], [-4.247, -4.248, -0.047], [-4.247, 0.0, -0.047], [0.0, 0.0, -0.047], [-10.618, -4.248, 1.5], [-10.618, 0.0, 1.5], [-6.371, -4.248, 1.5], [-6.371, 0.0, 1.5], [-2.124, 0.0, 1.5], [-6.371, 2.124, 3.048], [-10.618, -2.124, 3.048], [-6.371, -6.372, 3.048], [-6.371, -2.124, 3.048], [-2.124, -2.124, 3.048], [-8.495, -6.372, 4.501], [-8.495, -2.124, 4.501], [-4.247, -6.372, 4.501], [-4.247, -2.124, 4.501], [-8.495, 2.124, 4.501], [-8.495, -4.248, 5.954], [-8.495, 0.0, 5.954], [-4.247, -4.248, 5.954], [-4.247, 0.0, 5.954], [0.0, 0.0, 5.954], [-10.618, -4.248, 7.501], [-10.618, 0.0, 7.501], [-6.371, -4.248, 7.501], [-6.371, 0.0, 7.501], [-2.124, 0.0, 7.501], [-6.454, 2.12, 9.056], [-10.627, -2.128, 9.067], [-6.291, -6.368, 9.057], [-6.372, -2.124, 9.013], [-2.118, -2.121, 9.066], [-4.249, 2.118, 10.381], [-4.279, -2.158, 10.485], [-8.465, -2.1, 10.486], [-8.545, 2.062, 10.602], [-4.2, -6.32, 10.604], [-4.35, 0.009, 11.81], [-8.394, -4.27, 11.81], [-8.494, 4.241, 12.02], [-4.237, -4.161, 12.123], [-8.502, -0.097, 12.123], [-6.325, 0.894, 13.369], [-6.416, -5.146, 13.372], [-10.416, -4.091, 13.458], [-2.326, -0.161, 13.458], [-10.616, -0.003, 14.194], [-6.372, -2.128, 14.489], [-8.081, -0.367, 15.112], [-4.657, -3.89, 15.112], [-4.73, -0.349, 15.142], [-8.013, -3.906, 15.143], [-6.033, -6.802, 15.238], [-6.709, 2.548, 15.238], [-1.65, -1.82, 15.258], [-11.091, -2.432, 15.258], [-8.495, -6.375, 16.942], [-3.732, -2.164, 16.918], [-9.01, -2.09, 16.92], [-8.478, 1.584, 17.02], [-4.265, -5.839, 17.021], [-6.333, 0.524, 17.008], [-6.409, -4.777, 17.008], [-2.669, -0.004, 17.004], [-10.074, -4.249, 17.003], [-8.494, 4.245, 17.032], [-10.619, -0.004, 17.021], [-6.37, -2.126, 17.099], [-4.668, -0.336, 18.79], [-11.035, -2.426, 18.785], [-8.075, -3.92, 18.788], [-1.708, -1.826, 18.786], [-6.684, 2.545, 18.792], [-4.563, -3.809, 18.793], [-6.057, -6.799, 18.793], [-8.178, -0.443, 18.79], [-12.741, -4.249, 20.572], [-6.368, -2.127, 20.602], [-8.496, -6.375, 20.583], [-10.618, -0.004, 20.584], [-6.36, 0.521, 20.584], [-4.236, -5.849, 20.584], [-10.094, -4.26, 20.588], [-3.722, -2.138, 20.593], [-6.385, -4.773, 20.583], [-8.507, 1.597, 20.583], [-2.647, 0.007, 20.589], [-9.018, -2.116, 20.59], [-4.676, -0.317, 22.381], [-11.047, -2.441, 22.379], [-8.068, -3.935, 22.384], [-1.694, -1.809, 22.383], [-6.69, 2.551, 22.38], [-4.567, -3.82, 22.385], [-6.055, -6.802, 22.379], [-8.184, -0.428, 22.382], [-12.741, -4.252, 24.175], [-6.367, -2.13, 24.185], [-8.499, -6.373, 24.176], [-10.616, -0.002, 24.181], [-6.364, 0.521, 24.172], [-4.233, -5.855, 24.174], [-10.093, -4.26, 24.174], [-3.72, -2.135, 24.178], [-6.386, -4.781, 24.174], [-8.508, 1.594, 24.179], [-2.65, 0.014, 24.172], [-9.018, -2.111, 24.176], [-4.677, -0.307, 25.977], [-11.035, -2.438, 25.98], [-8.073, -3.92, 25.978], [-1.686, -1.792, 25.977], [-6.696, 2.552, 25.974], [-4.558, -3.843, 25.964], [-6.045, -6.812, 25.982], [-8.182, -0.432, 25.995]]}}], "notes_on_the_results": {"notes": ["in cell 1 the two interfaces together are rich in the semiconductor's anions, as the search could choose among a face's endings and add atoms; a real contact with fewer to draw on could have another barrier", "at electron barriers under 0.10 eV the Fermi level is inside r²SCAN's own conduction band, whose electrons may hold the barrier up", "the search could add or remove atoms at the chemical potentials given, as if from a reservoir, and the interface energy includes what that gained; had the two crystals been their only source, with pure elements left over or the alloy's proportions shifted, the same cells would give 0.77 J/m², or less if those elements reacted in turn", "along (001) this ordered alloy is a stack of pure planes, and the search tried only three of each face's four endings, so which parent compound's layer meets the contact, and a surplus of up to a plane, may come from that limit or from only a slight preference"]}, "run_times": ["structure search with the learned potential PET-MAD, 2 runs (186 to 199 atoms): 957 to 1,046 s each on 16 vCPUs (AMD EPYC).", "r²SCAN relaxation in our DFT code (186 atoms): 136 s on 60 vCPUs (Intel Xeon).", "r²SCAN single point in our DFT code (186 atoms): 1,733 s on 60 vCPUs (Intel Xeon)."]}